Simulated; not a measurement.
{"property": "migration barrier, by several methods", "host": "ZrSiO4", "host_structure": "zircon-type", "defect": "interstitial H", "charge": 1, "unpaired_electrons": 0, "definition": "The highest point of the lowest path that was found on which the guest can travel without end in at least one direction, counted from the defect's lowest form (a form is a relaxed local minimum), at a fixed charge and spin. As for diffusion in equilibrium, the path needn't pass through that form, though a guest that starts there has to get out of it first. The guest may take a host atom's site while that atom stays beside it (within 3.3 Å for the lowest form, unless the path has a lower one, and about 4.7 Å on the way, or 0.3 Å more in the larger cell). It leaves out the energy to form the defect, and any trapping at others. That path is r²SCAN's, for travel along [0 0 1]. A rough first look in r²SCAN tried the charges +1 and −1. This one was taken as the lowest of those over part of the gap. It needn't be the stable one at a given Fermi level.", "in_every_method": "The structures are r²SCAN's, in fixed supercells on the host's r²SCAN lattice, and the other methods' values are at those. A method shares the doubts of those that it builds on. There is no zero-point, thermal or spin–orbit term, and the two functionals have no added dispersion term. The values are for supercells with no spin polarisation, and a state with opposite moments on two parts of the defect can be lower. A charged cell has a uniform background, and no correction, which would nearly cancel in a barrier.", "check_against_measurements": "The only measured barriers of interstitials in oxides were of H, Li and He in TiO₂, SnO₂ and In₂O₃. The methods agreed far better with each other than with those. The search can miss a lower form or path, which no later method would mend, and a measured barrier can include trapping or be along a harder direction.", "methods": [{"method": "r²SCAN", "program": "dft", "how": "Plane-wave PAW DFT, on the host's r²SCAN lattice, with the supercell fixed and all atoms free. Forms were relaxed from many starts and joined by climbing-image elastic bands, in r²SCAN at 420 eV, in 96 sites with one mean-value k-point. The search then went on from its low forms and hops in 324 sites with the Γ point. In all it took 61 relaxations and 42 bands in r²SCAN. r²SCAN's barrier is from single points on the deciding structures, at 520 eV with one mean-value k-point. Those runs were made earlier, and aren't among the times below.", "known_error": "It missed 5 measured barriers in oxides by 0.42 eV on average (at worst 1.16 too low).", "barrier_eV": 0.38}, {"method": "HSE06", "program": "dft", "how": "r²SCAN's value, plus the change from r²SCAN to HSE06 in self-consistent single points, in 96 sites at 520 eV with one mean-value k-point.", "known_error": "It missed 5 measured barriers in oxides by 0.44 eV on average (at worst 1.17 too low).", "barrier_eV": 0.39}, {"method": "RPA+ on r²SCAN's orbitals", "program": "dft", "how": "r²SCAN's value, plus the change from r²SCAN to exact exchange with random-phase correlation and a local short-range correction, evaluated once on r²SCAN's orbitals. That is for the whole cell of 96 sites at 500 eV, without the cores' correlation, at the one k-point (½, ½, 0).", "known_error": "It missed 5 measured barriers in oxides by 0.47 eV on average (at worst 1.16 too low). Another k-point moved its change by up to 0.24 eV in a test with a small gap, and by 0.03 or less in four others.", "barrier_eV": 0.47, "each_run_with_its_scf": ["16.8 minutes on 32 vCPUs, with 21 GiB", "18.6 minutes on 32 vCPUs, with 21 GiB"]}, {"method": "RPA+ on HSE06's orbitals", "program": "dft", "how": "HSE06's value, plus the change from HSE06 to exact exchange with random-phase correlation and a local short-range correction, evaluated once on HSE06's orbitals. That is for the whole cell of 96 sites at 500 eV, without the cores' correlation, at the one k-point (½, ½, 0).", "known_error": "It missed 5 measured barriers in oxides by 0.47 eV on average (at worst 1.16 too low). Other k-points moved its change by up to 0.05 eV in five hops in Si and Ge.", "barrier_eV": 0.46, "each_run_with_its_scf": ["26.1 minutes on 32 vCPUs, with 32 GiB", "25.7 minutes on 32 vCPUs, with 32 GiB"]}, {"method": "CCSD(T) embedded in RPA+", "program": "dft", "how": "The value in RPA+ on HSE06's orbitals, plus the change when coupled cluster with singles, doubles and perturbative triples replaces it for 48 electrons on and around 1 H, 5 O, 2 Si and 1 Zr, in the same cell and at the same k-point. It keeps about 8 to 11 virtual natural orbitals for each occupied one, with an MP2 correction for more. The rest of the crystal stays in RPA+.", "known_error": "It missed 5 measured barriers in oxides by 0.46 eV on average (at worst 1.13 too low). A larger region or more virtual orbitals moved it by up to 0.03 eV in five simple closed-shell hops.", "barrier_eV": 0.45, "each_run_with_its_scf_and_rpa": ["58.3 minutes on 32 vCPUs, with 32 GiB", "52.3 minutes on 32 vCPUs, with 32 GiB"]}], "warnings_in_those_runs": {"correlation_precision": "With these settings, the correlated method runs partly below double precision."}, "structures": {"about": "r²SCAN's places in the smaller cell, in Å, of the atoms near the change, at the minimum and then at the saddle, where like atoms are paired by nearness. The saddle needn't lie beside the minimum, so the arrows needn't show a single hop, and an atom's periodic image may be nearer to the guest than the place that is shown. A star marks CCSD(T)'s region.", "unit_cell_ang": [[6.624, 0.0, 0.0], [0.0, 6.624, 0.0], [0.0, 0.0, 5.988]], "supercell_ang": [[-6.624, 6.624, 5.988], [6.624, -6.624, 5.988], [6.624, 6.624, -5.988]], "atoms": ["H* 0.00 0.00 0.00 → 0.00 0.47 0.76", "O* -0.98 0.13 0.08 → -1.05 0.16 0.19", "O* 0.79 1.40 1.72 → 0.70 1.15 1.49", "O* 1.84 0.14 -0.41 → 2.08 0.13 -0.49", "Si* -1.28 1.47 -0.93 → -1.27 1.41 -0.88", "Zr* -1.29 1.40 2.20 → -1.41 1.42 2.21", "Si* 2.01 1.38 0.64 → 2.07 1.34 0.58", "O* 0.77 -1.96 1.06 → 0.79 -1.93 1.06", "O* -0.08 -2.01 -1.28 → -0.08 -1.98 -1.29", "O -0.07 1.48 -1.98 → -0.06 1.43 -1.95", "O -1.30 -0.73 2.51 → -1.32 -0.71 2.54", "Zr -1.33 -2.09 0.64 → -1.31 -2.01 0.63", "O -1.33 2.56 0.24 → -1.35 2.58 0.23", "Zr 2.02 -1.98 -0.87 → 2.02 -1.97 -0.87", "O 2.04 2.58 -0.45 → 2.04 2.58 -0.44"]}, "run_times": ["r²SCAN single point, in the DFT code, 2 runs (97 atoms): 8 to 9 s each on 16 vCPUs (AMD EPYC).", "HSE06 single point, in the DFT code, 2 runs (97 atoms): 40 s each on 16 vCPUs (AMD EPYC).", "RPA+ single point on r²SCAN's orbitals, in the DFT code, 2 runs (97 atoms): 1,009 to 1,115 s each on 32 vCPUs (AMD EPYC).", "RPA+ single point on HSE06's orbitals, in the DFT code, 2 runs (97 atoms): 1,542 to 1,567 s each on 32 vCPUs (AMD EPYC).", "CCSD(T) within RPA+ single point on HSE06's orbitals, in the DFT code, 2 runs (97 atoms): 3,138 to 3,503 s each on 32 vCPUs (AMD EPYC)."]}